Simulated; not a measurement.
{"formula": "PbPd(IO3)4", "space_group": "P1", "property": "relaxed structure and formation energy", "method": {"name": "r²SCAN", "program": "dft", "known_error": "On oxides and halides in our tests, it missed measured formation enthalpies by 0.07 eV per atom and volumes by 1% on average. Its competing phases and elements may have used any of our builds. Put on one zero, their energies agreed within 0.13 meV per atom in nine of ten, but about one magnetic run in fifty ended in another state."}, "notes": ["A learned potential took the relaxation's first steps, and DFT finished it. No distortion of lower symmetry was looked for, except any that an order of spins or orbitals brings, so the crystal may be unstable against one.", "The values with spin–orbit coupling rest on a further run, with no atom moved. All the others leave it out. In our tests on four compounds of Pb, formation energies lay 0.12 eV per atom below measured enthalpies on average without the coupling, and 0.03 below with it.", "The hull is built from a list of measured and predicted phases of these elements, in the same method. Most of those were relaxed by a learned potential and then loosely by DFT, which in a few left the potential's cell as it was.", "In our tests the cohesive energies of 22 transition metals missed by 0.4 eV per atom on average, and a compound carries its elements' errors in proportion.", "Without spin–orbit coupling, which lowers free atoms of Tl, Pb, Bi and Po, the cohesive energy is too high.", "A label such as I1 counts that element's sites, in the structure's order.", "Our list of phases has no other structure of this formula, so none was compared.", "In our tests on compounds of Rh, Ir, Pd, Pt or Au with oxygen or a halogen, the gap in r²SCAN was typically 30 to 50% narrower than HSE06's, which may itself be too wide."], "structure": {"cell": {"a": 5.675, "b": 7.197, "c": 8.18, "alpha": 105.76, "beta": 95.85, "gamma": 111.26}, "sites": [["Pb", "1a", -0.0053, -0.0036, 0.0049], ["Pd", "1a", 0.222, 0.0035, 0.4593], ["I", "1a", 0.3123, 0.6369, 0.1634], ["I", "1a", 0.3118, 0.7033, 0.6863], ["I", "1a", 0.6188, 0.3479, 0.8392], ["I", "1a", 0.6926, 0.3066, 0.3262], ["O", "1a", 0.0296, 0.3851, 0.0827], ["O", "1a", 0.0867, 0.7928, 0.5823], ["O", "1a", 0.103, 0.7833, 0.2234], ["O", "1a", 0.172, 0.7081, 0.8768], ["O", "1a", 0.3031, 0.2338, 0.6844], ["O", "1a", 0.341, 0.2086, 0.329], ["O", "1a", 0.4381, 0.6417, 0.3761], ["O", "1a", 0.4769, 0.3029, 0.0228], ["O", "1a", 0.5946, 0.9548, 0.7753], ["O", "1a", 0.6409, 0.6167, 0.8844], ["O", "1a", 0.7032, 0.0543, 0.2158], ["O", "1a", 0.8262, 0.3429, 0.5483]], "relaxed_in": "r²SCAN", "before_relaxation": {"source": "a guess, made by putting other elements into another crystal's structure, and relaxing or resizing it with learned potentials", "space_group": "P1", "cell": {"a": 5.694, "b": 7.2, "c": 8.118, "alpha": 105.85, "beta": 95.5, "gamma": 111.41}, "sites": [["Pb", "1a", 0, 0, 0], ["Pd", "1a", 0.2199, 0.0037, 0.4589], ["I", "1a", 0.314, 0.6361, 0.1618], ["I", "1a", 0.3159, 0.706, 0.6862], ["I", "1a", 0.6231, 0.3534, 0.8362], ["I", "1a", 0.6923, 0.3065, 0.3227], ["O", "1a", 0.0299, 0.3815, 0.0787], ["O", "1a", 0.0845, 0.7965, 0.5874], ["O", "1a", 0.0995, 0.7792, 0.2239], ["O", "1a", 0.1753, 0.7077, 0.8807], ["O", "1a", 0.3019, 0.2372, 0.6845], ["O", "1a", 0.3375, 0.2049, 0.3235], ["O", "1a", 0.4374, 0.6417, 0.379], ["O", "1a", 0.4822, 0.313, 0.0261], ["O", "1a", 0.5969, 0.9627, 0.7756], ["O", "1a", 0.6433, 0.624, 0.8772], ["O", "1a", 0.7025, 0.0521, 0.209], ["O", "1a", 0.8209, 0.3397, 0.5486]]}}, "values": {"formation_energy_eV_per_atom": -0.453, "energy_above_hull_meV_per_atom": 0, "cohesive_energy_eV_per_atom": 3.01, "band_gap_eV": 2.3, "gap_is_direct": false, "least_direct_gap_eV": 2.36, "density_g_per_cm3": 5.76, "volume_Å3_per_atom": 16.23, "magnetic_order": "none", "formation_energy_with_spin_orbit_eV_per_atom": -0.419, "band_gap_with_spin_orbit_eV": 2.22, "least_direct_gap_with_spin_orbit_eV": 2.29, "dimensions_of_bonding": 3, "is_polar": true, "nearest_neighbours_Å": {"I–O": 1.8, "Pd–O": 1.99, "Pb–O": 2.56}, "neighbours": {"Pb": "8 O at 2.56 to 2.81 Å", "Pd": "4 O (1 at 1.99, 1 at 2.00 and 2 at 2.01 Å) [PdO₄ square, angles 84 to 94°]", "I1, I2, I3 and I4": "3 O at 1.80 to 1.87 Å [IO₃ trigonal pyramid]", "O1, O4, O8, O9, O10 and O11": "1 I at 1.82 Å and 1 Pb at 2.56 to 2.78 Å (I–O–Pb 120 to 138°)", "O2 and O5": "1 I at 1.84 to 1.86 Å and 1 Pd at 1.99 to 2.01 Å (I–O–Pd 119 to 122°)", "O3 and O6": "1 I at 1.86 to 1.87 Å, 1 Pd at 2.00 to 2.01 Å (I–O–Pd 115 to 117°) and 1 Pb at 2.79 to 2.81 Å", "O7 and O12": "1 I at 1.80 to 1.81 Å"}, "shortest_distances_of_other_pairs_Å": {"Pb–Pd": 3.79}, "lowest_mixture_of_other_formulas": [{"formula": "Pb(IO3)2", "space_group": "Pbcn", "share_of_atoms": 0.5, "formation_energy_eV_per_atom": -0.604, "structure_is_from": "the Materials Project"}, {"formula": "I2O5", "space_group": "P2_1/c", "share_of_atoms": 0.389, "formation_energy_eV_per_atom": -0.221, "structure_is_from": "the Materials Project"}, {"formula": "PdO", "space_group": "P4_2/mmc", "share_of_atoms": 0.111, "formation_energy_eV_per_atom": -0.586, "structure_is_from": "the Materials Project"}], "energy_above_that_mixture_meV_per_atom": 0}, "notes_on_the_results": {"notes": ["Through its 8 O, Pb shares an edge with 1 Pd, and corners with 8 I. Through its 4 O, Pd shares an edge with 1 Pb, and corners with 4 I. Through its 3 O, each I shares corners with 2 Pb and 1 Pd.", "The formation energy is relative to fcc Pb, fcc Pd (ferromagnetic in r²SCAN, unlike the real metal; the moments lower that metal by about 10 meV per Pd atom), solid I₂ and O₂ molecules.", "The relaxed crystal is itself among the listed phases, one built by analogy with a form of BaPdI₄O₁₂.", "No moments survive from a start with parallel spins.", "The band gap is indirect, from Γ to a point near k = (0.43, 0.23, −0.5). The least direct gap lies at the zone-boundary point k = (0.5, −0.5, 0.5). Here k is in the reciprocal axes of the conventional cell."]}, "run_times": {"relaxation_and_ground_state": ["The learned potential PET-MAD, first guess at the structure, which DFT may not use (18 atoms): 14 s on 4 vCPUs (Intel Xeon).", "r²SCAN single point (18 atoms, 36 k-points, spin-polarised): 22 s on 16 vCPUs (Intel Xeon).", "r²SCAN single point (18 atoms, 36 k-points): 21 s on 4 vCPUs (Intel Xeon).", "r²SCAN relaxation, 2 runs (18 atoms): 33 s (36 k-points, 9 steps) and 42 s (140 k-points, 2 steps) on 16 vCPUs (Intel Xeon).", "r²SCAN single point with band energies, 3 runs (18 atoms, 36 k-points): from 13 s (bands at 30 k-points) to 26 s (bands at 155 k-points) on 16 vCPUs (Intel Xeon), summing to 58 s.", "r²SCAN+SOC single point with band energies (18 atoms, 36 k-points, bands at 12 k-points): 34 s on 16 vCPUs (Intel Xeon).", "Together these used 53 vCPU-minutes."]}}